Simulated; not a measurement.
{"material": "amorphous SiO₂/largely crystalline HfO₂ with an oxide layer of 50% La and 50% Nb", "family": "dipole layers between amorphous silica and largely crystalline hafnia", "design": {"dopant": "La", "codopant": "Nb", "share": 50}, "added_cations_1e14_per_cm2": {"La": 3.63, "Nb": 3.63}, "method": "Learned potentials made this structure. NEP89 quenched the two films, and PET-MAD relaxed them, and then, with every mass set to 25 u, melted the middle of the stack at 5000 K, held it at 3200 K for 4.5 ps, cooled it to 1400 K in 9 ps and then to 100 K, and relaxed it. r²SCAN at 500 eV (PAW, Γ point, dipole correction) then relaxed it for up to 12 steps, towards 0.12 eV/Å. Atoms tagged 0 stayed where the potentials put them, and those tagged 2 moved as one body. The undoped stacks' and crystalline oxides' values were calculated beforehand in the DFT code, with the same PAW files. A threshold shift is the vacuum step of a blank, which is the same stack with a layer of HfO₂, less this stack's.", "check_against_measurements": "This method missed its check: for six elements, differences between mean shifts were 0.32 V off, where 0.25 was allowed and predicting no change gives 0.44. That supports a large change's direction, and not its size. The other quantities are unchecked. No measured shift was compared for Nb.", "limits": "There is no silicon channel, gate metal or fixed charge, and the layer was put at the interface by hand. The potentials have no explicit long-range electrostatics. PET-MAD's energies favour large dipoles more than r²SCAN's do, so it probably exaggerates differences between layers. The slab's free faces can set its gap. The melt's height is fixed by an assumed volume for each oxide, which the added thickness mostly repeats.", "note": "This is one small glass. Its step scatters from glass to glass by 0.6 to 1.2 V, depending on the layer, so only the mean of many is a prediction. A state's shares are as the DFT code divides it among the atoms, and another division would give other shares.", "zero_of_the_shifts": "The blank only adds HfO₂ to HfO₂, which should shift nothing, yet its vacuum step lies 0.26 ± 0.05 V from that of the stack with no layer, for an unknown cause. So the zero of these shifts is unsure by about that much, and those from the blank were mostly more negative than the measured ones.", "threshold_shift_of_all_cells_V": {"mean": -0.347, "standard_error": 0.067, "cells": 127, "mean_from_the_stack_with_no_layer": -0.077}, "r2SCAN": {"vacuum_step_hafnia_less_silica_eV": -2.55, "slab_gap_eV": 3.231, "highest_filled_state_shares": {"Si": 0.04, "O": 0.95, "Hf": 0.0, "Nb": 0.0, "La": 0.02}, "lowest_empty_state_shares": {"Si": 0.01, "O": 0.31, "Hf": 0.06, "Nb": 0.59, "La": 0.02}, "threshold_shift_V": 0.949, "largest_force_left_eV_per_angstrom": 0.268, "dopants": {"La": {"effective_coordination_number": 5.17, "oxygen_bond_angstrom": 2.384, "share_of_its_oxygens_on_Si": 0.24, "share_of_its_oxygens_on_Hf": 0.57}, "Nb": {"effective_coordination_number": 3.95, "oxygen_bond_angstrom": 1.877, "share_of_its_oxygens_on_Si": 0.35, "share_of_its_oxygens_on_Hf": 0.35}}, "Si_O_Si_bridges": 42, "oxygens_on_one_Si": 12, "O_O_bonds": 0}, "structure_from_the_learned_potentials": {"cell_angstrom": [10.5, 10.5, 30.0], "elements": "Si Si Si Si O Si O O O O O O O O Si O Si O O O O Si Si O Si O Si Si O Si O Si O O Si O O Si Si O Si O O O Si O Si O O O O O O O O Si O O O Si O O O O O O Si O O O Si O O O O Hf Hf Hf O O Hf O Hf O Hf O O Hf O O Hf Hf O O Hf Hf O O Hf Hf O O O O Hf O O Hf O Hf O O Hf O O O O O O O Hf O O O O Hf Hf O O O O O Hf Hf O O O O O O O O Hf Hf O O Nb O O O O O Nb O La O O La Nb La O O La O Nb O O O", "tags": "101101010100101010011001100100000010100100011100110111110010110101011110122222222111122111122121111111221112212121212212111211212211122212122222111111111111111111111111", "positions_angstrom": [[6.534, 8.448, 13.075], [0.029, 0.477, 6.467], [2.062, 2.065, 12.622], [1.352, 0.903, 10.067], [0.359, 4.674, 5.828], [10.004, 0.991, 12.291], [9.82, 3.483, 7.85], [8.683, 1.772, 12.89], [0.684, 6.24, 8.038], [5.972, 9.98, 12.617], [0.181, 1.954, 5.816], [3.672, 9.9, 8.119], [9.883, 7.591, 10.473], [10.15, 7.222, 5.839], [4.493, 3.991, 9.747], [7.643, 7.976, 5.917], [10.257, 6.262, 9.451], [6.54, 6.491, 7.715], [8.519, 3.264, 5.547], [5.895, 0.121, 9.408], [2.764, 5.636, 18.518], [5.299, 6.483, 8.727], [2.772, 0.63, 7.518], [1.748, 3.567, 12.141], [8.373, 2.376, 14.464], [7.267, 3.893, 7.769], [9.726, 9.904, 8.988], [1.965, 4.9, 11.231], [4.418, 3.445, 8.218], [9.18, 8.419, 6.344], [9.658, 9.838, 5.668], [4.358, 3.107, 6.648], [4.987, 6.878, 5.636], [2.139, 1.494, 8.746], [2.313, 5.928, 13.863], [1.559, 10.446, 6.676], [3.419, 9.644, 13.439], [0.732, 6.16, 6.408], [6.57, 6.749, 6.127], [5.23, 8.003, 9.283], [3.713, 6.039, 6.299], [9.44, 8.628, 7.963], [3.912, 6.239, 7.903], [5.013, 2.907, 10.78], [4.731, 9.548, 9.336], [3.127, 1.964, 13.831], [8.556, 4.02, 8.724], [9.779, 0.637, 7.912], [4.178, 1.25, 15.961], [9.815, 9.827, 12.383], [2.232, 6.563, 5.906], [10.429, 1.464, 10.776], [5.451, 5.329, 9.825], [7.88, 8.114, 12.224], [8.232, 3.129, 10.002], [9.086, 8.732, 11.332], [7.074, 5.351, 5.476], [8.817, 5.601, 9.047], [2.367, 7.2, 14.846], [9.993, 3.36, 6.239], [0.595, 5.367, 10.517], [2.377, 1.137, 11.312], [3.708, 4.437, 5.951], [0.749, 9.922, 9.643], [3.584, 1.677, 6.559], [2.526, 6.062, 12.258], [7.146, 3.866, 6.145], [3.001, 4.535, 10.084], [3.919, 9.545, 10.799], [8.611, 9.827, 10.172], [4.46, 9.257, 12.268], [5.812, 2.971, 5.914], [2.685, 8.129, 18.824], [0.764, 6.515, 24.471], [7.767, 6.515, 24.464], [4.267, 10.396, 22.993], [6.016, 2.561, 24.094], [7.766, 10.398, 22.995], [6.016, 4.031, 22.701], [9.519, 6.56, 22.508], [9.516, 2.56, 24.1], [5.955, 0.2, 18.786], [6.025, 1.558, 20.434], [9.104, 2.659, 18.633], [0.927, 9.437, 19.007], [6.018, 6.559, 22.508], [9.517, 4.031, 22.71], [2.528, 7.216, 16.884], [9.397, 7.22, 14.84], [6.162, 2.839, 18.74], [4.264, 9.413, 19.216], [7.767, 5.146, 22.991], [7.762, 3.708, 24.521], [0.864, 5.439, 20.81], [0.767, 5.148, 22.996], [7.761, 4.078, 19.325], [6.08, 5.343, 18.97], [4.337, 7.95, 20.635], [4.34, 4.083, 18.969], [2.49, 1.634, 20.377], [6.786, 2.602, 14.628], [7.752, 5.418, 20.926], [2.513, 1.312, 22.511], [2.515, 9.284, 22.71], [9.506, 1.46, 20.319], [0.756, 0.123, 20.819], [0.675, 2.586, 20.365], [0.764, 10.398, 22.996], [6.018, 1.308, 22.51], [6.028, 6.764, 20.349], [2.513, 6.562, 22.512], [4.36, 2.711, 20.583], [4.266, 5.147, 22.992], [3.29, 4.775, 14.478], [4.268, 6.513, 24.466], [7.666, 9.126, 17.005], [9.515, 9.283, 22.704], [4.267, 3.706, 24.519], [4.327, 0.15, 20.84], [6.017, 9.28, 22.704], [7.637, 9.444, 19.008], [7.716, 0.128, 20.764], [9.534, 10.315, 18.811], [0.766, 1.266, 24.471], [3.558, 9.144, 16.565], [9.591, 6.546, 20.436], [2.516, 2.56, 24.096], [7.941, 7.832, 20.149], [7.765, 8.957, 24.521], [0.763, 8.958, 24.522], [0.591, 7.879, 20.196], [9.123, 3.804, 14.873], [2.559, 6.668, 20.339], [2.515, 7.81, 24.098], [4.267, 8.955, 24.52], [0.766, 3.708, 24.524], [0.674, 5.784, 16.623], [7.766, 1.265, 24.47], [4.201, 5.404, 20.76], [4.266, 1.264, 24.465], [2.516, 4.033, 22.707], [9.516, 1.311, 22.514], [6.017, 7.809, 24.094], [9.515, 7.809, 24.094], [1.37, 0.024, 15.469], [4.538, 3.672, 16.866], [3.109, 10.343, 15.208], [9.302, 5.374, 18.868], [4.599, 6.821, 16.602], [0.756, 5.361, 13.921], [5.902, 8.123, 18.611], [7.768, 2.684, 20.792], [9.969, 5.558, 15.225], [2.704, 2.911, 18.808], [6.803, 1.62, 10.84], [8.703, 1.158, 15.506], [7.428, 6.166, 16.566], [6.382, 1.694, 16.642], [6.334, 7.52, 16.517], [0.718, 3.959, 18.351], [1.728, 3.143, 16.214], [5.14, 7.765, 12.532], [9.698, 9.466, 15.668], [0.697, 1.429, 13.27], [3.337, 3.168, 15.504], [0.758, 8.514, 17.198], [6.656, 8.243, 14.668], [2.577, 0.168, 18.923]]}, "structure_after_r2SCAN": {"cell_angstrom": [10.5, 10.5, 30.0], "elements": "Si Si Si Si O Si O O O O O O O O Si O Si O O O O Si Si O Si O Si Si O Si O Si O O Si O O Si Si O Si O O O Si O Si O O O O O O O O Si O O O Si O O O O O O Si O O O Si O O O O Hf Hf Hf O O Hf O Hf O Hf O O Hf O O Hf Hf O O Hf Hf O O Hf Hf O O O O Hf O O Hf O Hf O O Hf O O O O O O O Hf O O O O Hf Hf O O O O O Hf Hf O O O O O O O O Hf Hf O O Nb O O O O O Nb O La O O La Nb La O O La O Nb O O O", "tags": "101101010100101010011001100100000010100100011100110111110010110101011110122222222111122111122121111111221112212121212212111211212211122212122222111111111111111111111111", "positions_angstrom": [[6.572, 8.11, 12.918], [0.029, 0.477, 6.467], [2.172, 1.934, 12.454], [1.377, 0.812, 10.012], [0.359, 4.674, 5.828], [10.16, 0.81, 12.288], [9.82, 3.483, 7.85], [8.826, 1.556, 12.858], [0.684, 6.24, 8.038], [6.001, 9.69, 12.711], [0.181, 1.954, 5.816], [3.672, 9.9, 8.119], [9.993, 7.552, 10.422], [10.15, 7.222, 5.839], [4.511, 3.982, 9.738], [7.643, 7.976, 5.917], [10.28, 6.214, 9.428], [6.54, 6.491, 7.715], [8.519, 3.264, 5.547], [5.942, 0.121, 9.387], [3.038, 4.754, 18.23], [5.299, 6.483, 8.727], [2.772, 0.63, 7.518], [1.661, 3.382, 11.986], [8.469, 2.014, 14.438], [7.267, 3.893, 7.769], [9.726, 9.904, 8.988], [1.933, 4.752, 11.163], [4.418, 3.445, 8.218], [9.18, 8.419, 6.344], [9.658, 9.838, 5.668], [4.358, 3.107, 6.648], [4.987, 6.878, 5.636], [2.139, 1.494, 8.746], [2.23, 5.668, 13.845], [1.559, 10.446, 6.676], [3.418, 9.232, 13.315], [0.732, 6.16, 6.408], [6.57, 6.749, 6.127], [5.274, 8.014, 9.239], [3.713, 6.039, 6.299], [9.44, 8.628, 7.963], [3.912, 6.239, 7.903], [5.047, 2.904, 10.77], [4.774, 9.55, 9.289], [3.445, 2.045, 13.418], [8.556, 4.02, 8.724], [9.779, 0.637, 7.912], [4.152, 0.527, 15.451], [9.958, 9.649, 12.372], [2.232, 6.563, 5.906], [10.488, 1.35, 10.779], [5.439, 5.336, 9.831], [7.982, 7.945, 12.144], [8.248, 3.119, 10.005], [9.176, 8.635, 11.297], [7.074, 5.351, 5.476], [8.817, 5.601, 9.047], [2.45, 7.022, 14.738], [9.993, 3.36, 6.239], [0.575, 5.28, 10.492], [2.462, 0.965, 11.198], [3.708, 4.437, 5.951], [0.772, 9.851, 9.575], [3.584, 1.677, 6.559], [2.553, 5.806, 12.274], [7.146, 3.866, 6.145], [2.996, 4.473, 10.03], [3.997, 9.505, 10.758], [8.654, 9.781, 10.21], [4.524, 9.012, 12.163], [5.812, 2.971, 5.914], [2.88, 7.233, 18.589], [1.02, 5.608, 24.151], [8.024, 5.608, 24.144], [4.523, 9.489, 22.673], [6.273, 1.654, 23.774], [8.023, 9.491, 22.675], [6.273, 3.124, 22.381], [9.775, 5.652, 22.188], [9.772, 1.653, 23.78], [6.184, -0.67, 18.499], [6.256, 0.669, 20.122], [9.392, 1.796, 18.363], [1.161, 8.566, 18.781], [6.274, 5.652, 22.188], [9.774, 3.124, 22.39], [2.722, 6.386, 16.69], [9.554, 6.911, 14.854], [6.391, 1.948, 18.41], [4.5, 8.536, 18.861], [8.024, 4.239, 22.671], [8.019, 2.801, 24.201], [1.104, 4.532, 20.479], [1.023, 4.241, 22.676], [7.998, 3.174, 18.992], [6.329, 4.475, 18.638], [4.605, 7.046, 20.29], [4.58, 3.211, 18.676], [2.753, 0.764, 20.074], [6.878, 2.218, 14.539], [8.003, 4.504, 20.603], [2.77, 0.404, 22.191], [2.772, 8.377, 22.39], [9.759, 0.595, 20.013], [0.973, -0.751, 20.542], [0.933, 1.7, 20.075], [1.021, 9.491, 22.677], [6.275, 0.401, 22.191], [6.29, 5.879, 20.026], [2.769, 5.655, 22.193], [4.619, 1.84, 20.294], [4.523, 4.24, 22.672], [3.123, 4.579, 14.715], [4.525, 5.606, 24.146], [7.81, 8.425, 16.715], [9.772, 8.376, 22.385], [4.524, 2.799, 24.199], [4.578, -0.735, 20.528], [6.274, 8.373, 22.384], [7.868, 8.594, 18.726], [7.969, -0.756, 20.462], [9.77, 9.456, 18.483], [1.022, 0.358, 24.152], [3.997, 8.445, 16.618], [9.819, 5.648, 20.116], [2.773, 1.653, 23.777], [8.2, 6.948, 19.836], [8.021, 8.05, 24.201], [1.02, 8.051, 24.202], [0.805, 6.985, 19.928], [9.287, 3.354, 14.925], [2.808, 5.757, 20.052], [2.772, 6.903, 23.778], [4.524, 8.048, 24.2], [1.023, 2.801, 24.204], [0.86, 5.202, 16.517], [8.023, 0.358, 24.15], [4.457, 4.506, 20.462], [4.522, 0.357, 24.146], [2.773, 3.126, 22.388], [9.772, 0.404, 22.194], [6.273, 6.902, 23.774], [9.772, 6.902, 23.774], [1.534, -0.486, 15.47], [4.753, 2.875, 16.58], [3.188, 9.452, 15.193], [9.498, 4.519, 18.513], [4.838, 6.053, 16.32], [0.683, 5.119, 13.88], [6.19, 7.247, 18.316], [8.005, 1.799, 20.478], [9.938, 5.196, 15.284], [2.959, 2.035, 18.51], [6.831, 1.614, 10.844], [8.734, 0.691, 15.377], [7.763, 5.487, 16.164], [6.365, 0.85, 16.25], [6.537, 6.783, 16.227], [0.941, 3.104, 18.064], [1.878, 2.406, 15.942], [5.218, 7.502, 12.218], [9.886, 9.053, 15.61], [0.906, 1.22, 13.23], [3.45, 2.714, 15.226], [1.052, 7.816, 16.95], [6.62, 7.64, 14.464], [2.803, -0.705, 18.668]]}, "run_times": ["melt and quench of 2 cells with the learned potential PET-MAD, 64 runs (168 atoms): 2,417 to 5,120 s each on 4 vCPUs (AMD EPYC, Intel Xeon).", "r²SCAN relaxation, 127 runs (168 atoms): 125 to 1,059 s each on 16 vCPUs (AMD EPYC, Intel Xeon).", "HSE06 single point, 4 runs (168 atoms): 414 to 1,059 s each on 16 vCPUs (AMD EPYC, Intel Xeon)."]}